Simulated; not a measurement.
{"formula": "SrZn2Cl6", "space_group": "C2/c", "property": "spin–orbit splittings at the band edges", "method": {"name": "r²SCAN with spin–orbit coupling", "program": "dft", "known_error": "In our tests on 11 semiconductors with no atom heavier than tellurium, r²SCAN's split-off energies were typically 5% under the measured ones (in Carrier and Wei, arXiv:cond-mat/0403409), while its gaps are usually too narrow, and its spin splittings have had only one test against measurement (Sakano et al., arXiv:1205.3005)."}, "notes": ["The bands, and so the gap, were made self-consistent with spin–orbit coupling, with no atom moved.", "The crystal has an inversion, which with time reversal keeps every level twofold, so no band's spins are split.", "Coordinates of k are in the reciprocal axes of the conventional cell.", "The remaining notes are on the crystal's structure and ground state.", "The gap of a halide in r²SCAN+rVV10 is typically 25 to 35% too narrow, by our tests."], "caution": "The crystal's structure or ground state is in some doubt; see the notes after the results.", "values": {"r²SCAN_gap_without_the_coupling_eV": 4.75, "r²SCAN_gap_with_the_coupling_eV": 4.74, "valence_top_at": "zone-boundary point k = (1, 0, 0)", "conduction_bottom_at": "Γ", "valence_spin_splitting_meV": 0, "valence_spin_splitting_coefficient_α_eV_Å": 0, "conduction_spin_splitting_meV": 0, "conduction_spin_splitting_coefficient_α_eV_Å": 0}, "structure": {"cell": {"a": 13.235, "b": 10.914, "c": 6.802, "beta": 109.98}, "sites": [["Sr", "4e", 0, 0.1617, 0.25], ["Zn", "8f", 0.1968, 0.4293, 0.2148], ["Cl", "8f", 0.1232, 0.0533, 0.6544], ["Cl", "8f", 0.1208, 0.2715, 0.0167], ["Cl", "8f", 0.1398, 0.4001, 0.4998]], "relaxed_in": "r²SCAN+rVV10", "starting_structure": "a calculated one from the Alexandria database"}, "ground_state": {"method": "r²SCAN+rVV10", "program": "dft", "energy_above_hull_meV_per_atom": 49, "magnetic_order": "none"}, "notes_on_the_results": {"notes": ["Without the coupling, neither edge is a threefold level that lies clear of the other bands, so no split-off energy is given.", "The remaining notes are on the crystal's structure and ground state.", "The crystal's relaxation moved far from the starting structure."]}, "run_times": {"this_property": ["r²SCAN single point (18 atoms, 30 k-points): 21 s on 4 vCPUs (Intel Xeon).", "r²SCAN single point (18 atoms, 96 k-points): 20 s on 16 vCPUs (Intel Xeon).", "r²SCAN single point with band energies (18 atoms, 30 k-points, bands at 67 k-points): 14 s on 16 vCPUs (Intel Xeon).", "r²SCAN single point with band energies (18 atoms, 30 k-points, bands at 10 k-points): 22 s on 4 vCPUs (Intel Xeon).", "r²SCAN+SOC single point with band energies (18 atoms, 30 k-points, with a search for the band edges over many further k-points): 42 s on 16 vCPUs (Intel Xeon).", "Together these used 23 vCPU-minutes."]}}